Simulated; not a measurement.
{"formula": "C17H17NO3", "space_group": "P2_1/m", "property": "effective masses", "method": {"name": "r²SCAN+rVV10 without spin–orbit coupling or phonons, as the bare bands' conductivity masses, averaged over each edge's carriers at 300 K", "program": "The DFT code and BoltzTraP2 26.3.1"}, "notes": ["A carrier's mass is the harmonic mean over directions.", "The distance to the next band is the least at one k-point, among the states within 0.1 eV of the edge.", "Values are capped at 50 mₑ. A heavier mass is only rough, and the interpolation's noise can make it far too light.", "Coordinates of k are in the reciprocal axes of the conventional cell.", "The remaining notes are on the crystal's structure and ground state.", "In a crystal of molecules, the gap in r²SCAN+rVV10 was typically 35 to 45% narrower than by G₀W₀ in our tests."], "structure": {"cell": {"a": 8.825, "b": 6.866, "c": 11.621, "beta": 110.54}, "sites": [["C", "2e", 0.0112, 0.25, 0.0801], ["C", "2e", 0.0324, 0.25, 0.8701], ["C", "2e", 0.3982, 0.25, 0.4632], ["C", "2e", 0.419, 0.25, 0.3493], ["C", "2e", 0.4339, 0.25, 0.1079], ["C", "2e", 0.5345, 0.25, 0.5696], ["C", "2e", 0.5718, 0.25, 0.3391], ["C", "2e", 0.5949, 0.25, 0.2149], ["C", "2e", 0.6898, 0.25, 0.5608], ["C", "2e", 0.705, 0.25, 0.7591], ["C", "2e", 0.7084, 0.25, 0.4471], ["C", "2e", 0.766, 0.25, 0.8861], ["C", "2e", 0.8012, 0.25, 0.686], ["C", "2e", 0.9343, 0.25, 0.9429], ["C", "2e", 0.969, 0.25, 0.7429], ["C", "4f", 0.3097, 0.5675, 0.7949], ["H", "2e", 0.0473, 0.25, 0.689], ["H", "2e", 0.1625, 0.25, 0.9159], ["H", "2e", 0.31, 0.25, 0.269], ["H", "2e", 0.4566, 0.25, 0.0213], ["H", "2e", 0.6866, 0.25, 0.9392], ["H", "2e", 0.8293, 0.25, 0.4427], ["H", "2e", 0.9222, 0.25, 0.1253], ["H", "4f", 0.0876, 0.1218, 0.112], ["H", "4f", 0.188, 0.5677, 0.726], ["H", "4f", 0.2976, 0.5626, 0.8854], ["H", "4f", 0.3617, 0.1209, 0.1087], ["H", "4f", 0.3708, 0.0649, 0.7827], ["O", "2e", 0.1209, 0.25, 0.3683], ["O", "2e", 0.2204, 0.25, 0.5674], ["O", "2e", 0.5423, 0.25, 0.6885], ["N", "2e", 0.2354, 0.25, 0.4662]], "relaxed_in": "r²SCAN+rVV10", "starting_structure": "a measured one from the Crystallography Open Database"}, "values": {"electron_mass_mₑ": 9.6, "electron_masses_by_direction_mₑ": {"at 4° from a": 4.9, "along b": 12, "at 4° from the normal to the ab plane": 43}, "electron_density_of_states_mass_mₑ": 9.2, "effective_density_of_conduction_states_at_300_K_per_cm3": 7e+20, "conduction_bottom_at": "zone-boundary point k = (0.5, 0, 0)", "distance_to_the_next_conduction_band_eV": 0.0, "hole_mass_mₑ": 3.3, "hole_masses_by_direction_mₑ": {"along b": 2.1, "along [101]": 2.4, "at 17° from [10−1]": "over 50"}, "hole_density_of_states_mass_mₑ": 3.9, "effective_density_of_valence_states_at_300_K_per_cm3": 2e+20, "valence_top_at": "zone-boundary point k = (0.5, 0, 0)", "distance_to_the_next_valence_band_eV": 0.16}, "ground_state": {"method": "r²SCAN+rVV10", "program": "dft", "energy_above_hull_meV_per_atom": 240, "magnetic_order": "none"}, "notes_on_the_results": {"notes": ["Holes, whose edge lies at the zone-boundary point k = (0.5, 0, 0): 2.07 mₑ along b, 2.44 along [101] and 180 at 17° from [10−1], with a harmonic mean of 3.34. Their density-of-states mass, with all bands and valleys, is 3.93 mₑ. At the edge's own wavevector, the next band lies 0.27 eV lower. Among the states within 0.1 eV of the edge, that vertical distance falls to about 0.16 eV.", "The remaining notes are on the crystal's structure and ground state.", "Its volume ends 7% smaller than in the measured structure from which it began. The calculation leaves out thermal and zero-point expansion.", "The crystal's relaxation began in space group P2_1 with 76 atoms in the primitive cell, and ended within 0.03 Å of the higher symmetry of space group P2_1/m."], "on_the_method": {"known_error": "We have no test on crystals of molecules or on bands as narrow as its electrons' and holes', whose masses depend strongly on the functional, and whose real carriers often hop as small polarons."}}, "run_times": {"this_property": ["r²SCAN+rVV10 single point with band energies, 6 runs (76 atoms, 18 k-points): from 11 s (bands at 1 k-point) to 4.1 min (bands at 320 k-points) on 16 vCPUs, summing to 8.1 min.", "BoltzTraP2, band interpolation and Boltzmann transport (76 atoms, 6 bands, 236 irreducible k-points): 3 s on 4 vCPUs (AMD EPYC).", "Together these used 2.1 vCPU-hours."]}}